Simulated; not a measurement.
{"formula": "Na3Yb2CrO6", "space_group": "C2/m", "property": "effective masses", "method": {"name": "r²SCAN+U without spin–orbit coupling or phonons, as the bare bands' conductivity masses, averaged over each edge's carriers at 300 K", "program": "The DFT code and BoltzTraP2 26.3.1"}, "notes": ["A carrier's mass is the harmonic mean over directions.", "The distance to the next band is the least at one k-point, among the states within 0.1 eV of the edge.", "Spin–orbit coupling on its heavy atoms can change the masses markedly.", "The moments are held in their order, which a real crystal may have lost at 300 K. Another order, even of nearly the same energy, can halve or double a heavy mass.", "Values are capped at 50 mₑ. A heavier mass is only rough, and the interpolation's noise can make it far too light.", "These masses can depend strongly on the U, and with the same U two codes differed by a quarter in one of our tests. Real carriers in such a crystal may hop as small polarons, which are left out.", "The remaining notes are on the crystal's structure and ground state.", "r²SCAN binds trivalent Yb too weakly, by about 0.6 eV for each Yb atom beyond its usual error, and divalent YbCl₂ by 0.4, in our tests against measurement. It also puts Yb's filled 4f levels too high, which narrows the gap of a compound of divalent Yb or closes it.", "Beside the open 4f shell of trivalent Ce, Eu or Yb, the gap in r²SCAN+U usually opens at the 4f levels, and was 4 to 8 times too narrow in our tests on five oxides.", "r²SCAN+U can choose the wrong magnetic order, or give one to a crystal that really has none."], "caution": "Some of these results are doubtful; see the notes after them.", "structure": {"cell": {"a": 5.58, "b": 9.673, "c": 5.725, "beta": 108.75}, "sites": [["Na", "2a", 0, 0, 0], ["Na", "4g", 0, 0.3414, 0], ["Yb", "4h", 0, 0.167, 0.5], ["Cr", "2d", 0, 0.5, 0.5], ["O", "4i", 0.2559, 0, 0.7041], ["O", "8j", 0.2241, 0.3444, 0.7076]], "relaxed_in": "r²SCAN+U (U = 1 eV on Cr)", "starting_structure": "a calculated one from the Open Quantum Materials Database"}, "values": {"electron_mass_mₑ": 27, "electron_masses_by_direction_mₑ": {"along a": 18, "along b": 18, "normal to the ab plane": "over 50"}, "electron_density_of_states_mass_mₑ": 15, "effective_density_of_conduction_states_at_300_K_per_cm3": 1.4e+21, "distance_to_the_next_conduction_band_of_its_spin_eV": 0.08, "hole_mass_mₑ": 9.1, "hole_masses_by_direction_mₑ": {"along a": 6.1, "along b": 6.2, "normal to the ab plane": "over 50"}, "hole_density_of_states_mass_mₑ": 17, "effective_density_of_valence_states_at_300_K_per_cm3": 1.7e+21, "distance_to_the_next_valence_band_of_its_spin_eV": 0.0}, "ground_state": {"method": "r²SCAN+U", "program": "dft", "energy_above_hull_meV_per_atom": 42, "magnetic_order": "antiferromagnetic", "kind_of_order_is_decided_in_this_method": false}, "notes_on_the_results": {"notes": ["Electrons: 18.3 mₑ along a, 18.3 along b and 26000 normal to the ab plane, with a harmonic mean of 27.5. Their density-of-states mass, with all bands and valleys, is 14.5 mₑ. At the edge's own wavevector, the next band of its spin lies 0.22 eV higher. Among the states within 0.1 eV of the edge, that vertical distance falls to about 0.08 eV.", "Holes: 6.06 mₑ along a, 6.24 along b and over 310 normal to the ab plane, with a harmonic mean of 9.13. Their density-of-states mass, with all bands and valleys, is 16.7 mₑ. At the edge's own wavevector, the next band of its spin lies 0.01 eV lower. Among the states within 0.1 eV of the edge, that vertical distance falls to zero.", "HSE06 puts a band edge in another valley, so the masses may differ from these.", "The gap of these bands, 0.81 eV, is well under HSE06's, 4.45, but HSE06 can overstate the gaps of such compounds, so either may be the nearer.", "The magnetic cell is twice as large as the crystal's primitive cell. That folds the bands, so the next band can be the same one, brought from another wavevector.", "The remaining notes are on the crystal's structure and ground state.", "The magnetic order is undecided, since the lowest states are too close to rank with confidence.", "A further run with spin–orbit coupling ended with markedly other moments than the ground state's, which may or may not be the coupling's doing."], "on_the_method": {"known_error": "We have no test on magnets or on bands as narrow as its electrons' and holes', whose masses depend strongly on the functional and the U, and whose real carriers often hop as small polarons."}}, "run_times": {"this_property": ["r²SCAN+U single point with band energies, 8 runs (24 atoms, 147 k-points, spin-polarised): from 1.8 min to 5.8 min (both of those: bands at 160 k-points) on 16 vCPUs, summing to 24 min.", "BoltzTraP2, band interpolation and Boltzmann transport (24 atoms, 20 bands, 397 irreducible k-points): 15 s on 4 vCPUs (AMD EPYC).", "Together these used 6.4 vCPU-hours."]}}